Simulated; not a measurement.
{"formula": "Rb3NaPu2O9", "space_group": "P-3m1", "property": "magnetic ordering temperature, exchange couplings and magnons", "method": {"name": "r²SCAN linear response, with a classical Monte Carlo", "program": "The DFT code and UppASD 6.0.2", "known_error": "Our tests had too few crystals with such spins to give its error."}, "notes": ["The spins are turned slightly, with all the electrons free to relax, and the energy is mapped on E = −Σ J e·e over pairs of unit vectors, so a positive J favours parallel spins.", "The response is on a k-mesh of 100 points, with 162 empty bands and a smearing of 0.05 eV.", "The response leaves out the U with which the crystal was relaxed.", "The Curie–Weiss temperature is much rougher than an ordering temperature, and can have the wrong sign where couplings compete.", "With the same couplings, quantum spins S would have mean-field and Curie–Weiss temperatures (S + 1)/S times as large as these classical ones.", "The remaining notes are on the crystal's structure and ground state.", "With spin–orbit coupling a gap in r²SCAN+U is usually too narrow, so it needn't be nearer the real one than the gap without.", "r²SCAN+U can choose the wrong magnetic order, or give one to a crystal that really has none."], "caution": "Some of these results are doubtful; see the notes after them.", "values": {"neel_temperature_K": null}, "structure": {"cell": {"a": 6.077, "c": 7.523}, "sites": [["Rb", "1a", 0, 0, 0], ["Rb", "2d", "1/3", "2/3", 0.3489], ["Na", "1b", 0, 0, 0.5], ["Pu", "2d", "1/3", "2/3", 0.841], ["O", "3e", 0.5, 0, 0], ["O", "6i", 0.1845, 0.8155, 0.6948]], "relaxed_in": "r²SCAN+U (U = 1 eV on Pu)", "starting_structure": "a calculated one from the Alexandria database"}, "ground_state": {"method": "r²SCAN+U", "program": "dft", "energy_above_hull_meV_per_atom": 71, "magnetic_order": "antiferromagnetic"}, "notes_on_the_results": {"notes": ["Because of the f moments of Pu, none of the figures below is given as a value.", "In this calculation it is an insulator. Its spins are Pu 1.03 μB, with what they induce around them. Spin–orbit coupling is left out, and the functional describes the f moments of Pu badly, so what follows may be far from the truth.", "The chief couplings in meV, each with the first atom's number of such neighbours and how their spins lie: Pu–Pu −10.5 (3 at 4.25 Å, opposed), −0.22 (6 at 6.08 Å, parallel), −0.06 (3 at 6.22 Å, opposed).", "All of one atom's couplings add up to: Pu +30.4 meV. In such a sum each counts as positive where it favours this order. The model fades them out between 7 and 14 Å, and each sum is of the faded ones, though the chief couplings are given whole. In the model, parallel spins lie 32 meV per spin above this order, with the structure held.", "In the model this order is stable against every small turn, so no spiral, canting or other order lies lower.", "In a classical Monte Carlo (UppASD) it orders at 49 K, against 118 K in mean field. The Curie–Weiss temperature is −128 K for these classical spins.", "Magnons, by UppASD's linear spin-wave theory without anisotropy: their band is 58 meV wide, and long waves travel at 22 km/s in the fastest direction and 5.3 in the slowest.", "The remaining notes are on the crystal's structure and ground state.", "The ground state's moments on plutonium are the spins alone, without the orbital moments that spin–orbit coupling brings. The real moments on plutonium, and their order, may be quite different, or they may vanish."]}, "run_times": {"this_property": ["r²SCAN single point (15 atoms, 100 k-points, spin-polarised, light settings): 53 s on 4 vCPUs (Intel Xeon).", "r²SCAN single point with exchange couplings (15 atoms, 100 k-points, spin-polarised): 4.7 min on 16 vCPUs (Intel Xeon).", "UppASD, classical Heisenberg Monte Carlo temperature scan with the model's ground state and spin waves (2 spins and 95 couplings per cell, supercells of some thousands of spins): 42 s on 16 vCPUs (Intel Xeon).", "Together these used 90 vCPU-minutes."]}}